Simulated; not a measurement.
{"formula": "MnPt12Ga3", "space_group": "P4/mmm", "property": "orbital make-up of the electronic states", "method": {"name": "r²SCAN, with Löwdin's projections of the states", "program": "our DFT code", "known_error": "In our tests on 61 crystals, our DFT code and VASP agreed within 0.05 eV on a centre and 1 point on a share nine times in ten, but another choice of orbitals often changes a share by 10 to 60% of itself, and typically moves a centre by 0.1 eV, or by 0.3 for an early metal's d and 0.7 for a metal's p."}, "notes": ["Our DFT code projects the states on free atoms' orbitals, made orthogonal by Löwdin's method, and our own script averages over energy, so counts and shares are approximate.", "A shell's centre is the mean energy of the middle 80% of its filled states, over all its element's atoms, and its marks are the means around their 10% and 90% points. Its count includes its share of the bonds, so a formally empty shell has one too.", "Energies are from the Fermi level, and states are counted down to −12 eV, or −17 for Ga 4s and Ga 4p. A shell may have gaps between its marks, so its centre is a mean and needn't be a level. Weight in a distant band can pull a mark far out, and the centre too.", "Densities of states are of both spins, and are converged to about 5%, except beside narrow peaks and in dips. Those at the Fermi level are averaged over about 0.1 eV, so beside a steep edge they take in its tail.", "The rest of the states lies in shells that aren't named, such as most elements' outer s, or in no orbital, as between the atoms. Most metals' empty p shells aren't projected on, so their neighbours' counts and shares take in part of that weight.", "These states are calculated without spin–orbit coupling, which would split Pt 5d.", "The remaining notes are on the crystal's structure and ground state.", "r²SCAN can give a metal moments that are too large, or that the real one lacks, and can choose the wrong order."], "caution": "The crystal's structure or ground state is in some doubt; see the notes after the results.", "structure": {"cell": {"a": 3.912, "c": 15.621}, "sites": [["Mn", "1a", 0, 0, 0], ["Pt", "1c", 0.5, 0.5, 0], ["Pt", "1d", 0.5, 0.5, 0.5], ["Pt", "2h", 0.5, 0.5, 0.2504], ["Pt", "4i", 0, 0.5, 0.1253], ["Pt", "4i", 0, 0.5, 0.375], ["Ga", "1b", 0, 0, 0.5], ["Ga", "2g", 0, 0, 0.2505]], "relaxed_in": "r²SCAN", "starting_structure": "a calculated one from the Alexandria database"}, "values": {"filled_shells": {"Mn 3d": {"electrons_per_atom": 5.5, "centre_eV": -2.86, "lower_mark_eV": -5.2, "upper_mark_eV": -0.9}, "Pt 5d": {"electrons_per_atom": 8.9, "centre_eV": -3.48, "lower_mark_eV": -6.0, "upper_mark_eV": -1.1}, "Ga 4s": {"electrons_per_atom": 1.3, "centre_eV": -6.88, "lower_mark_eV": -9.8, "upper_mark_eV": -0.7}, "Ga 4p": {"electrons_per_atom": 2.1, "centre_eV": -5.01, "lower_mark_eV": -7.9, "upper_mark_eV": -1.7}}, "states_at_the_fermi_level_per_eV_per_atom": 0.76, "mean_states_per_eV_per_atom_in_ranges_from_the_fermi_level": {"−1.5 to 0 eV": 0.88, "−0.3 to 0 eV": 0.69, "0 to 0.3 eV": 0.66, "0 to 1.5 eV": 0.28}, "shares_at_the_fermi_level_percent": {"Pt 5d": 83, "Mn 3d": 3, "Ga 4s": 3, "Ga 4p": 2, "the rest": 9}, "states_at_the_fermi_level_per_eV_per_atom_of_its_element": {"Mn 3d": 0.35, "Pt 5d": 0.84, "Ga 4s": 0.1, "Ga 4p": 0.092}}, "ground_state": {"method": "r²SCAN", "program": "our DFT code", "energy_above_hull_meV_per_atom": 22, "magnetic_order": "antiferromagnetic", "kind_of_order_is_decided_in_this_method": false}, "notes_on_the_results": {"notes": ["Within 1.5 eV of the Fermi level the density of states, per eV and atom and averaged over about 0.1 eV, is highest (1.32) at the lower end of that range. Within 1.5 eV of the Fermi level it is lowest (0.077) at +0.95 eV.", "The remaining notes are on the crystal's structure and ground state.", "The magnetic order is undecided, since the lowest states are too close to rank with confidence."]}, "run_times": {"this_property": ["Our DFT code, r²SCAN single point with density of states (32 atoms, 243 k-points, 867-point k-mesh for the density of states, spin-polarised): 7.1 min on 16 vCPUs (AMD EPYC)."]}}